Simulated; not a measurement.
{"formula": "KNa3Tl2I6", "space_group": "C2/m", "property": "orbital make-up of the electronic states", "method": {"name": "r²SCAN+rVV10, with Löwdin's projections of the states", "program": "our DFT code", "known_error": "In our tests on 61 crystals, our DFT code and VASP agreed within 0.05 eV on a centre and 1 point on a share nine times in ten, but another choice of orbitals often changes a share by 10 to 60% of itself, and typically moves a centre by 0.1 eV, or by 0.3 for an early metal's d and 0.7 for a metal's p."}, "notes": ["Our DFT code projects the states on free atoms' orbitals, made orthogonal by Löwdin's method, and our own script averages over energy, so counts and shares are approximate.", "A shell's centre is the mean energy of the middle 80% of its filled states, over all its element's atoms, and its marks are the means around their 10% and 90% points. Its count includes its share of the bonds, so a formally empty shell has one too.", "Energies are from the valence-band top, and states are counted down to −17 eV. A shell may have gaps between its marks, so its centre is a mean and needn't be a level. Weight in a distant band can pull a mark far out, and the centre too.", "The shares of the highest filled and the lowest empty state are means over any states that are degenerate with them. Those within 0.3 eV can differ, since a flatter band nearby can outweigh that state.", "The rest of the states lies in shells that aren't named, such as most elements' outer s, or in no orbital, as between the atoms. Most metals' empty p shells aren't projected on, so their neighbours' counts and shares take in part of that weight.", "These states are calculated without spin–orbit coupling, which would split I 5p and Tl 6p.", "The remaining notes are on the crystal's structure and ground state.", "Without spin–orbit coupling, the gap in r²SCAN+rVV10 of a halide of Tl or Pb is typically about 10% too narrow.", "With spin–orbit coupling a gap in r²SCAN+rVV10 is usually too narrow, so it needn't be nearer the real one than the gap without."], "structure": {"cell": {"a": 20.79, "b": 4.676, "c": 9.572, "beta": 105.22}, "sites": [["K", "2a", 0, 0, 0], ["Na", "2c", 0, 0, 0.5], ["Na", "4i", 0.3333, 0, 0.164], ["Tl", "4i", 0.332, 0, 0.6622], ["I", "4i", 0.16, 0, 0.6011], ["I", "4i", 0.1725, 0, 0.0714], ["I", "4i", 0.4951, 0, 0.2639]], "relaxed_in": "r²SCAN+rVV10", "starting_structure": "a calculated one from the Alexandria database"}, "values": {"filled_shells": {"K 3p": {"electrons_per_atom": 6.0, "centre_eV": -13.15, "lower_mark_eV": -13.2, "upper_mark_eV": -13.0}, "Tl 6s": {"electrons_per_atom": 2.0, "centre_eV": -4.03, "lower_mark_eV": -4.9, "upper_mark_eV": -0.5}, "Tl 6p": {"electrons_per_atom": 1.0, "centre_eV": null, "lower_mark_eV": null, "upper_mark_eV": -1.3}, "I 5p": {"electrons_per_atom": 5.5, "centre_eV": -1.54, "lower_mark_eV": -2.5, "upper_mark_eV": -0.8}}, "shares_within_0.3_eV_of_the_valence_band_top_percent": {"I 5p": 76, "Tl 6s": 22, "Tl 6p": 1, "the rest": 2}, "shares_within_0.3_eV_of_the_conduction_band_bottom_percent": {"Tl 6p": 69, "I 5p": 12, "the rest": 19}, "shares_of_the_highest_filled_state_percent": {"I 5p": 76, "Tl 6s": 23, "the rest": 1}, "shares_of_the_lowest_empty_state_percent": {"Tl 6p": 71, "I 5p": 12, "the rest": 16}}, "ground_state": {"method": "r²SCAN+rVV10", "program": "our DFT code", "energy_above_hull_meV_per_atom": 15, "magnetic_order": "none"}, "notes_on_the_results": {"notes": ["Part of Tl 6p lies far down, among the s bands, which pull its lower mark down to −11.7 eV, and can pull its centre too, which comes out at −3.40 eV, so neither is given as a value.", "The highest energy at which K 3p holds most of the states is −13.08 eV, and the next band begins 1.05 eV above that."]}, "run_times": {"this_property": ["Our DFT code, r²SCAN+rVV10 single point with density of states (12 atoms, 108 k-points, 864-point k-mesh for the density of states): 36 s on 16 vCPUs (AMD EPYC)."]}}